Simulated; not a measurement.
{"formula": "Ce3TaO6Br3", "space_group": "P6_3/m", "property": "plasma frequency and Fermi velocity", "method": {"name": "r²SCAN+U (U = 1 eV on Ce)", "program": "The DFT code and BoltzTraP2 26.3.1", "known_error": "In our tests on 28 metals, its plasma frequencies missed the measured ones by 13% in the median and were mostly too high, most of all in the magnets Fe and FeSn, at 1.7 and 2.6 times the measured."}, "notes": ["BoltzTraP2 interpolated the bands from 2952 irreducible k-points. The sums over the Fermi surface are at 300 K, without spin–orbit coupling. The plasma frequency is Drude's, unscreened. All electrons are taken to have one mean free path λ, which isn't calculated. Correlations that make electrons heavier are left out.", "These figures depend on the U, and this method can leave a real Mott insulator metallic.", "These are the figures of the magnetic order that is given, and can change much with that order.", "Where Ce's 4f states lie at the Fermi level, their correlation can make the real velocity and plasma frequency far lower.", "The remaining notes are on the crystal's structure and ground state.", "r²SCAN+U can choose the wrong magnetic order, or give one to a crystal that really has none."], "caution": "The crystal's structure or ground state is in some doubt; see the notes after the results.", "values": {"plasma_frequency_eV": 0.22, "rms_fermi_velocity_1e5_m_per_s": 0.14, "resistivity_times_mean_free_path_1e-16_ohm_m2": 172, "lowest_plasma_frequency_eV": 0.2, "highest_plasma_frequency_eV": 0.23, "resistivity_times_mean_free_path_along_best_axis_1e-16_ohm_m2": 171, "resistivity_times_mean_free_path_along_worst_axis_1e-16_ohm_m2": 173, "spin_polarisation_of_current_percent": 100}, "structure": {"cell": {"a": 9.55, "c": 5.521}, "sites": [["Ce", "6h", 0.4198, 0.0831, 0.25], ["Ta", "2c", "1/3", "2/3", 0.25], ["O", "12i", 0.1571, 0.5297, 0.018], ["Br", "6h", 0.0485, 0.8039, 0.25]], "relaxed_in": "r²SCAN+U (U = 1 eV on Ce)", "starting_structure": "a guess, made by putting other elements into another crystal's structure, and relaxing or resizing it with learned potentials"}, "ground_state": {"method": "r²SCAN+U", "program": "dft", "energy_above_hull_meV_per_atom": 0, "magnetic_order": "ferromagnetic", "kind_of_order_is_decided_in_this_method": false}, "notes_on_the_results": {"notes": ["The plasma frequency is 0.23 eV in the ab plane and 0.20 along c, with a root mean square of 0.22.", "The resistivity times λ is 171 × 10⁻¹⁶ Ω m² in the ab plane and 173 along c, with a harmonic mean of 172.", "The mean plasma frequency is 0.22 eV for the majority spin and 0.00 eV for the minority spin, which add in squares. In these sums the two spins have 1.46 and 0.00 states per eV and atom. With one relaxation time, the current's spin polarisation is 100%, in favour of the majority spin.", "The remaining notes are on the crystal's structure and ground state.", "The magnetic order is undecided, since the lowest states are too close to rank with confidence.", "The ground state's Fermi level lies less than 0.1 eV below a gap of about 1.3 eV, with 2 holes between them for every 26 atoms.", "The crystal comes out as a metal with its U, which suits insulators: a U favours moments, and an order of charges or orbitals that would open a gap can be missed."]}, "run_times": {"this_property": ["r²SCAN+U single point with band energies, 18 runs (26 atoms, 270 k-points, spin-polarised): from 2.8 min (bands at 346 k-points) to 12 min (bands at 492 k-points) on 16 vCPUs, summing to 2.0 h.", "BoltzTraP2, band interpolation and Boltzmann transport, 6 runs (26 atoms, 6 bands): from 2 s (25 irreducible k-points) to 67 s (2,952 irreducible k-points) on 4 vCPUs (AMD EPYC), summing to 84 s.", "Together these used 31 vCPU-hours."]}}